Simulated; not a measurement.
{"title": "A matched pair for the selective deposition of Ru: Ru(EtCp)₂, with BuPO₃H₂ as the inhibitor, on Ru(0001) and on HfO₂", "precursor": "Ru(EtCp)₂ [bis(ethylcyclopentadienyl)ruthenium]", "inhibitor": "BuPO₃H₂ [butylphosphonic acid]", "co-reactant": "H₂ [hydrogen]", "series": ["Selective deposition: each precursor, after BuPO₃H₂ [butylphosphonic acid], on two surfaces. The first is bare Ru(0001), and the second is amorphous HfO₂ with 6.7 OH per nm²", "Selective deposition: Ru(EtCp)₂ [bis(ethylcyclopentadienyl)ruthenium], after each inhibitor, on two surfaces. The first is bare Ru(0001), and the second is amorphous HfO₂ with 6.7 OH per nm²", "Selective deposition: Ru(EtCp)₂ [bis(ethylcyclopentadienyl)ruthenium], after BuPO₃H₂ [butylphosphonic acid], on two surfaces. The first is bare Ru(0001), and the second is each member in turn"], "method": "Plane-wave PAW DFT, on periodic slabs. Learned potentials quenched any glass and proposed the poses and paths, and r²SCAN+rVV10 refined the lowest, so it gives the structures, bond lengths and charges. The other functionals' energies are single points on those structures, with hybrids only where the slab has a gap. A lower pose or path may exist, and only a few sorts of first reaction were searched. On a layer those were up to three sorts at what is left of the surface, and one attack on the inhibitor.", "known_errors": "Such calculations failed our test of whether they predict a measured selectivity. A kinetic rule, which we fixed beforehand, turned their energies into a call of growth on one surface, on the other, or with no selectivity. It was right for 22 of 50 published cases (44%), where always saying “no selectivity” is right for 25. Of the 25 selective cases it got 6 and had 3 backwards, and it called 9 of the other 25 selective. Where all the functionals agreed it was right for 19 of 38. On 24 further cases it got 11, as does that same guess. This tests the slabs, the energies and that rule together, and says nothing of any one energy's accuracy. The simpler comparisons of rates that are given here weren't tested themselves, and neither they nor the methods' agreement should be read as a forecast of whether or where a film grows. Each surface is one small, ideal patch, which is taken to stay as it is. A rate is that of the most reactive site that was found, however scarce, so a face with few such sites can seem as reactive as one with many. Steps, grain boundaries, dirt, later reactions, the precursor's decomposition in the gas and the growth of nuclei are left out, so a ratio of first steps' rates isn't a film's selectivity. This method's transition states missed our check against measurements: r²SCAN+rVV10 put 18 of 19, mostly of small molecules on silicon and metals, lower against the gas than experiments do, and was off by 0.38 eV on average (76% of their mean size, or 3.7 decades in a rate at 250 °C), and rev-vdW-DF2 by 0.30 eV (59%). A second check judged r²SCAN+rVV10's mean errors by pass marks that we fixed beforehand. Its measurements are mostly of small molecules, and its desorptions mostly of weakly bound ones, near 200 K. The 55 free-energy barriers to desorption from metals were 22% off, mostly too high, which passes, but is no better than guessing one value for all (rev-vdW-DF2 was 30% off, mostly too low, and misses). Without Au and Ag r²SCAN+rVV10's error is 32%, which would miss. The 31 on bare oxides and graphite were 18% off, which passes (rev-vdW-DF2 was 29% off, and misses). The 20 prefactors of desorption were 1.5 decades off, mostly too high, which only just passes, but is no better than guessing one value for all. The 16 free-energy barriers to a first reaction on metals were 26% off, mostly too low, which misses (rev-vdW-DF2 was 26% off, mostly too low, and misses). The 14 free-energy barriers to a layer's decomposition on metals were 51% off, mostly too high, which misses, and is no better than guessing one value for all (rev-vdW-DF2 was 50% off, and misses). The worst was four times too high, in a perfect layer that left its fragments no free site, and 3 more layers gave no value. The 10 chances that a precursor reacts at a collision were 4.2 decades off, too high in 8, which misses, and is no better than guessing one value for all (rev-vdW-DF2 was 4.0 decades off, too high in 8, and misses). About half of those references are our estimates from the dose that saturates a face, whereas the calculation is for its best site. The 12 chances that H₂ or CH₄ reacts at a collision with a metal were 1.6 decades off, too high in 12, which passes (rev-vdW-DF2 was 1.0 decades off, too high in 10, and passes). The 43 full layers' densities were 27% off, which misses. On metals the outcome was right for 42 of 43 molecules that react on heating, and 18 of 27 that leave whole, which misses. Another 5 of its slowest cases hadn't ended. No rate was checked for a precursor of Mo, Ru or Hf, on a native oxide, or for any precursor on a layer.", "definitions": "Energies are electronic ones, in eV, with no zero-point term. A binding energy, a top and a reaction energy count from the surface and the molecule apart, and are negative where they lie lower. A reaction's top is its highest saddle, or what stands in for one, and its products may lie higher still. Its barrier is that top above the whole molecule's bound state, as it's given. No barrier was searched between that state and the gas or a path's start, so the desorption barrier is taken as the binding's size. A reaction's values are those of the site where its path was followed, and its product may lie lower at another. A table of the fastest reaction's rates takes each method's own fastest at each temperature. But on a layer each reaction's way in from the gas was followed too, and gives the top where it's the harder step. A layer's loss counts from the intact layer, with any co-reactant apart. It's that of one of the better-held molecules, so a weaker one may go sooner, and the last ones later. A method that has no value for it is given r²SCAN+rVV10's in the fates. Those and the uptakes are a freshly dosed layer's, before any co-reactant. A star marks what is bound to the surface, and ·H a molecule or ligand that has taken up a hydrogen.", "rates": {"about": "Rates are by transition-state theory, from each named method's energies on r²SCAN+rVV10's structures, with a value for each temperature. The spread is the range of the methods' logarithms. rev-vdW-DF2 and optB88-vdW are close kin, so their agreement shows little. Gases are ideal, with their translation, rigid rotation, symmetry number and spin. Calculated vibrations are r²SCAN+rVV10's harmonic ones, of the whole molecule and of the surface's light atoms that it engages. A small imaginary one counts as real, and any under 50 cm⁻¹ is raised to that. Estimated vibrations come from a rule of ours, which turns a gas's rigid motions into soft vibrations and is fitted to calculated ones, so their prefactors are only typical ones. On 919 calculated states, most of them outside that fit, it misses the free energy's thermal part by 12% on average (about 13-fold in a rate at 280 °C), and by far more with bulky ligands, so it's shifted to match a like calculated state where there is one. For a bulky precursor that is bonded or reacting on an insulator's layer, that shift instead comes from fits of ours to how tightly its structure is held, made on about 4,000 calculated states. With each face left out in turn, they miss those states' thermal part by 5% on average (about threefold in a rate at 250 °C). They're less sure in the most crowded states, and at a top that is no saddle. On a conductor's layer the same fits are used, and are less sure, since they were made on insulators. They're corrected there by half of their mean miss on the clean face, for that precursor or else for others. Every site is taken to cover 0.2 nm², to match the calculated one, to ignore its neighbours and to trap each molecule that strikes it while it's empty. Desorption follows from that by detailed balance. “At once” marks a constant over kT/h, about 10¹³ s⁻¹, where this theory fails and no spread is given. A reaction's rate is how fast an unreacted site is converted for good, if that were its only reaction. A product can fall back until its by-product leaves, or until a further step uses it up, which is assumed to take a second. Only the time that a site spends unreacted is counted, so a rate can exceed that step's. A reaction with no barrier, whose product lies below the bound molecule, is taken straight from the gas, with no wait as that molecule, so its rate is an upper limit. A layer's group that leaves as a molecule counts as lost only once it's in the gas. An H atom that splits off an arriving molecule on a metal is assumed not to return. The rate includes the wait for a molecule, so it can't exceed the collisions, and methods that all reach that limit may still differ on the barrier. Tunnelling, other conformers and a weakly bound molecule's free gliding are left out, so the spread isn't the whole error. These are single steps on an ideal face, and not rates of growth.", "celsius": [150, 250, 350], "pressures_Pa": {"precursor": 10, "inhibitor": 100, "co-reactant": 100}}, "surfaces": {"Ru(0001)": {"is": "bare Ru(0001)", "work_function_eV": {"r²SCAN+rVV10": 5.15}}, "HfO₂": {"is": "amorphous HfO₂ with 6.7 OH per nm²", "note": "This is one patch of 1.2 nm² of one glass, whose sites differ from each other and from other patches'.", "slab's_band_edges_from_the_vacuum_eV": {"r²SCAN+rVV10": {"highest_filled": -5.69, "lowest_empty": -1.4}, "HSE06-D3(BJ)": {"highest_filled": -6.39, "lowest_empty": -1.07}}}}, "precursor_on_the_clean_surfaces": {"Ru(0001)": {"cell": "1.01 nm², 64 atoms before the gas, 3×3 k-points and 510 eV", "doubts": ["Some of these results are doubtful; see the notes after them."], "whole_molecule": {"shortest_distances_Å": {"its Ru to the face's Ru": 2.56, "its C to the face's Ru": 2.14}, "its_most_stretched_bond": "Ru–C, by 114%", "bader_charge_of_the_bound_molecule_e": -0.38, "binding_energy_eV": {"r²SCAN+rVV10": -3.15, "rev-vdW-DF2": -2.7, "optB88-vdW": -2.62, "spread": "0.53 eV (17%)"}, "vibrations": "calculated", "desorption": {"log10_prefactor_per_second_at_250_C": 18.1, "log10_rate_constant_per_second": {"r²SCAN+rVV10": [-20.3, -13.0, -8.0], "rev-vdW-DF2": [-15.0, -8.6, -4.3], "optB88-vdW": [-14.0, -7.9, -3.7], "spread": [6.3, 5.1, 4.3]}}}, "fastest_reaction_by_r²SCAN+rVV10_at_250_C": {"equation": "Ru(EtCp)₂ → C₁₄H₁₇Ru* + H*, by C–H scission", "doubts": ["Its top is the highest structure on the lowest way through all that DFT's search calculated, and may be no true saddle.", "Some of these results are doubtful; see the notes after them."], "sort": "scission of one of its C–H bonds", "lengths_at_its_top_Å": {"C–H, parting": 1.44}, "bader_charge_of_the_gas's_atoms_at_its_end_e": -0.59, "reaction_energy_eV": {"r²SCAN+rVV10": -3.94, "rev-vdW-DF2": -3.44, "optB88-vdW": -3.31, "spread": "0.63 eV (16%)"}, "vibrations": "calculated", "log10_prefactor_per_second_at_250_C": 13.0, "notes_on_the_results": {"doubts": ["An approximate top stands in for its transition state, so its rate is rough.", "On its path the molecule comes near its periodic image, so the values include that contact."]}}, "other_reactions": [{"equation": "Ru(EtCp)₂ → Ru(EtCp)* + EtCp*", "no_result": "DFT followed it, but its top, its product or its rate was unsound, so its values are left out. As calculated it wasn't clearly faster than those that are given, though it might be."}], "notes_on_the_results": {"doubts": ["The bound molecule comes within 2.3 Å of its periodic image, so its energy includes that contact.", "The bound molecule has a bond far longer than in the gas (Ru–C, by 114%), so it's only loosely called whole. Its binding, and the barriers that count from it, are those of a molecule that has already opened or partly come apart."]}}, "HfO₂": {"cell": "1.19 nm², 105 atoms before the gas, 1×1 k-points and 540 eV", "doubts": ["Some of these results are doubtful; see the notes after them."], "whole_molecule": {"shortest_distances_Å": {"its H to the face's Hf": 2.99}, "bader_charge_of_the_bound_molecule_e": 0.01, "binding_energy_eV": {"r²SCAN+rVV10": -1.4, "rev-vdW-DF2": -1.16, "optB88-vdW": -1.54, "HSE06-D3(BJ)": -1.65, "ωB97M-V": -1.52, "spread": "0.49 eV (35%)"}, "vibrations": "calculated", "desorption": {"log10_prefactor_per_second_at_250_C": 17.6, "log10_rate_constant_per_second": {"r²SCAN+rVV10": [2.2, 5.2, 7.2], "rev-vdW-DF2": [5.0, 7.5, 9.1], "optB88-vdW": [0.5, 3.8, 6.0], "HSE06-D3(BJ)": [-0.7, 2.8, 5.2], "ωB97M-V": [0.8, 4.0, 6.2], "spread": [5.7, 4.7, 3.9]}}}, "fastest_reaction_by_r²SCAN+rVV10_at_250_C": {"equation": "O–H* + Ru(EtCp)₂ → O–Ru(EtCp)* + EtCpH", "sort": "exchange of its EtCp with the face's O–H", "lengths_at_its_top_Å": {"O–H, parting": 1.8, "H–C, forming": 1.14, "Ru–O, forming": 2.99}, "reaction_energy_with_the_by_product_in_the_gas_eV": {"r²SCAN+rVV10": 1.28, "rev-vdW-DF2": 1.4, "optB88-vdW": 1.08, "HSE06-D3(BJ)": 1.24, "ωB97M-V": 1.3, "spread": "0.32 eV (25%)"}, "desorption_barrier_of_the_by_product_eV": {"r²SCAN+rVV10": 1.38, "rev-vdW-DF2": 1.33, "optB88-vdW": 1.45, "HSE06-D3(BJ)": 1.23, "ωB97M-V": 1.15, "spread": "0.30 eV (22%)"}, "vibrations": "calculated", "log10_prefactor_per_second_at_250_C": 11.8}, "other_reactions": [{"equation": "Ru(EtCp)₂ → Ru(EtCp)* + EtCp*", "doubts": ["Some of these results are doubtful; see the notes after them."], "r²SCAN+rVV10": {"reaction_energy_eV": 1.53}, "notes_on_the_results": {"doubts": ["At 250 °C its product mostly falls back.", "Its saddle is very loose, or another motion's."]}}], "notes_on_the_results": {"doubts": ["The bound molecule comes within 2.5 Å of its periodic image, so its energy includes that contact."]}}}, "inhibitor_on_the_clean_surfaces": {"Ru(0001)": {"cell": "1.01 nm², 64 atoms before the gas, 3×3 k-points and 540 eV", "whole_molecule": {"shortest_distances_Å": {"its O to the face's Ru": 2.14}, "bader_charge_of_the_bound_molecule_e": -0.06, "binding_energy_eV": {"r²SCAN+rVV10": -1.78, "rev-vdW-DF2": -1.46, "optB88-vdW": -1.57, "spread": "0.32 eV (18%)"}, "vibrations": "calculated", "desorption": {"log10_prefactor_per_second_at_250_C": 18.9, "log10_rate_constant_per_second": {"r²SCAN+rVV10": [-2.1, 2.0, 4.7], "rev-vdW-DF2": [1.8, 5.1, 7.3], "optB88-vdW": [0.4, 4.0, 6.4], "spread": [3.9, 3.1, 2.6]}}}, "fastest_reaction_by_r²SCAN+rVV10_at_250_C": {"equation": "BuPO₃H₂ → O₂P(OH)Bu* + H*, by O–H scission", "sort": "scission of its O–H bond", "lengths_at_its_top_Å": {"O–H, parting": 1.25}, "bader_charge_of_the_gas's_atoms_at_its_end_e": -0.94, "vibrations": "calculated", "log10_prefactor_per_second_at_250_C": 12.6}, "other_reactions": [{"equation": "BuPO₃H₂ → C₄H₁₀O₃P* + H*, by C–H scission", "doubts": ["Some of these results are doubtful; see the notes after them."], "notes_on_the_results": {"doubts": ["On its path the molecule comes near its periodic image, so the values include that contact.", "Its reaction energy is that of a lower form of the product, to which no way was calculated."]}}]}, "HfO₂": {"cell": "1.19 nm², 105 atoms before the gas, 1×1 k-points and 540 eV", "whole_molecule": {"shortest_distances_Å": {"its O to the face's Hf": 2.17, "its H to the face's O": 1.44}, "its_most_stretched_bond": "O–H, by 10%", "bader_charge_of_the_bound_molecule_e": -0.06, "binding_energy_eV": {"r²SCAN+rVV10": -2.2, "rev-vdW-DF2": -1.91, "optB88-vdW": -2.15, "HSE06-D3(BJ)": -2.32, "ωB97M-V": -2.15, "spread": "0.41 eV (19%)"}, "vibrations": "calculated", "desorption": {"log10_prefactor_per_second_at_250_C": 20.8, "log10_rate_constant_per_second": {"r²SCAN+rVV10": [-5.4, -0.3, 3.0], "rev-vdW-DF2": [-1.9, 2.5, 5.4], "optB88-vdW": [-4.8, 0.1, 3.4], "HSE06-D3(BJ)": [-6.8, -1.5, 2.1], "ωB97M-V": [-4.7, 0.2, 3.5], "spread": [4.9, 4.0, 3.3]}}}, "fastest_reaction_by_r²SCAN+rVV10_at_250_C": {"equation": "OH* + BuPO₃H₂ → O₂P(OH)Bu* + H₂O", "doubts": ["Some of these results are doubtful; see the notes after them."], "sort": "condensation of its O–H with the face's O–H group", "lengths_at_its_top_Å": {"O–H, parting": 1.61, "H–O, forming": 0.99, "Hf–O, forming": 2.83}, "vibrations": "calculated and estimated", "log10_prefactor_per_second_at_250_C": 12.7, "notes_on_the_results": {"doubts": ["Another proposed path, which might be lower, came to nothing in DFT.", "One of its bonds parts where no saddle was located, so its saddle is that of another stage."]}}, "other_reactions": [{"equation": "BuPO₃H₂ → PC₄H₁₀O₃* + H*", "notes_on_the_results": {"doubts": ["No barrier was found."]}}, {"equation": "BuPO₃H₂ → O₂P(OH)Bu* + H*, by O–H scission", "doubts": ["Some of these results are doubtful; see the notes after them."], "notes_on_the_results": {"doubts": ["At 250 °C its product mostly falls back.", "Another proposed path, which might be lower, came to nothing in DFT."]}}]}}, "inhibitor_layers": {"Ru(0001)": {"form": "a layer of PC₄H₁₀O₃ from BuPO₃H₂, held by O–Ru bonds (BuPO₃H₂ → PC₄H₁₀O₃* + ½ H₂)", "molecules_in_the_cell": 9, "molecules_per_nm2": 5.7, "height_Å": 8.9, "bonds_to_the_face": {"O–Ru": {"for_each_molecule": 2.3, "mean_Å": 2.16}}, "share_of_the_face_hidden_from_above": 1.0, "widest_opening_from_above_Å": 0.0, "widest_opening_with_one_missing_Å": 2.2, "energy_of_adding_the_first_eV": {"r²SCAN+rVV10": -2.27, "rev-vdW-DF2": -1.89, "optB88-vdW": -2.03, "spread": "0.38 eV (17%)"}, "loss_by_heat": {"equation": "2 PC₄H₁₀O₃* → P₂C₈H₁₈O₅* + H₂O*", "doubts": ["An acid's layer on a metal may also decompose by C–H scission, which wasn't searched, and so may go far sooner than this.", "Some of these results are doubtful; see the notes after them."], "vibrations": "calculated and estimated", "notes_on_the_results": {"doubts": ["By r²SCAN+rVV10 at 250 °C its product mostly falls back, so its rate of crossing is an upper limit on its decomposing by this path.", "Bonds other than its own changed too, and the energies include that.", "In 2 PC₄H₁₀O₃* → P₂C₈H₁₈O₅* + H₂O* nothing was followed to the gas. Its products lie where the path ended, which may be far above their lowest places. So the molecule may decompose nearly as fast as it crosses that top."]}}}, "HfO₂": {"form": "a layer of PC₄H₁₀O₃ from BuPO₃H₂, held by O–Hf bonds, in place of some of the face's OH (BuPO₃H₂ + OH* → PC₄H₁₀O₃* + H₂O)", "doubts": ["Some of these results are doubtful; see the notes after them."], "molecules_in_the_cell": 4, "molecules_per_nm2": 3.3, "height_Å": 5.4, "bonds_to_the_face": {"O–Hf": {"for_each_molecule": 2.0, "mean_Å": 2.19}}, "hydrogen_bonds": {"the face's O–H to its O": {"for_each_molecule": 0.5, "mean_Å": 2.08}, "its O–H to the face's O": {"for_each_molecule": 0.5, "mean_Å": 1.73}}, "share_of_the_face_hidden_from_above": 0.93, "widest_opening_from_above_Å": 1.6, "widest_opening_with_one_missing_Å": 3.3, "face's_protons_left_in_the_cell": {"O–H": 4}, "energy_of_adding_the_first_eV": {"r²SCAN+rVV10": -2.15, "rev-vdW-DF2": -1.81, "optB88-vdW": -2.03, "HSE06-D3(BJ)": -2.25, "ωB97M-V": -2.28, "spread": "0.47 eV (22%)"}, "loss_by_heat": {"equation": "C₄H₁₀O₃P* + H* → BuPO₃H₂", "doubts": ["Some of these results are doubtful; see the notes after them."], "note": "In r²SCAN+rVV10 its top is crossed far faster than this, and the rate is set by the escape of what leaves.", "reaction_energy_with_the_by_product_in_the_gas_eV": {"r²SCAN+rVV10": 4.0, "rev-vdW-DF2": 3.52, "optB88-vdW": 3.91, "HSE06-D3(BJ)": 4.0, "ωB97M-V": 4.18, "spread": "0.66 eV (16%)"}, "vibrations": "calculated and estimated", "notes_on_the_results": {"doubts": ["Its top has no imaginary vibration among the atoms that were moved, so it's very flat, or needs more of the face to move.", "The layer is crowded, in that its weakest molecule gains up to 0.8 eV less than a lone one in r²SCAN+rVV10. Any one molecule's loss can relieve that, so a fast loss may only thin the layer."]}}, "loss_by_H₂": {"equation": "C₄H₁₀O₃P* + H₂ → BuPO₃H₂ + H*", "doubts": ["Some of these results are doubtful; see the notes after them."], "reaction_energy_with_the_by_product_in_the_gas_eV": {"r²SCAN+rVV10": 3.77, "rev-vdW-DF2": 3.45, "optB88-vdW": 3.79, "HSE06-D3(BJ)": 3.72, "ωB97M-V": 3.8, "spread": "0.35 eV (9%)"}, "vibrations": "calculated", "notes_on_the_results": {"doubts": ["The layer is crowded, in that its weakest molecule gains up to 0.8 eV less than a lone one in r²SCAN+rVV10. Any one molecule's loss can relieve that, so a fast loss may only thin the layer."]}}, "notes_on_the_results": {"doubts": ["A proton moved as the first molecule relaxed, so that its energy is that of PC₄H₉O₃, and not quite its equation's."]}}}, "precursor_on_a_full_layer": {"Ru(0001)": {"cell": "1.57 nm², with 262 atoms in the slab and its layer, 2×2 k-points and a cutoff of 540 eV", "not_searched": ["The clean face's reaction Ru(EtCp)₂ → Ru(EtCp)* + EtCp* wasn't searched here."], "whole_molecule": {"shortest_distances_Å": {"its H to an inhibitor's H": 2.27}, "height_of_its_Ru_above_the_undisturbed_layer's_highest_heavy_atom_Å": 2.6, "bader_charge_of_the_bound_molecule_e": 0.01, "binding_energy_eV": {"r²SCAN+rVV10": -0.67, "rev-vdW-DF2": -0.6, "optB88-vdW": -0.89, "spread": "0.29 eV (43%)"}, "vibrations": "estimated", "desorption": {"log10_prefactor_per_second_at_250_C": 18.2, "log10_rate_constant_per_second": {"r²SCAN+rVV10": [10.3, 11.8, 12.8], "rev-vdW-DF2": [11.1, 12.5, "at once"], "optB88-vdW": [7.6, 9.7, 11.0], "spread": [3.5, 2.8, null]}}}, "notes_on_the_results": {"doubts": ["The search met a form of the layer that lies 0.36 eV below the one that it was given, and its energies count from that."]}}, "HfO₂": {"cell": "1.19 nm², with 169 atoms in the slab and its layer, 1×1 k-points and a cutoff of 540 eV", "not_searched": ["The clean face's reaction Ru(EtCp)₂ → Ru(EtCp)* + EtCp* wasn't searched here."], "whole_molecule": {"shortest_distances_Å": {"its H to an inhibitor's H": 2.19}, "height_of_its_Ru_above_the_undisturbed_layer's_highest_heavy_atom_Å": 2.2, "bader_charge_of_the_bound_molecule_e": 0.01, "binding_energy_eV": {"r²SCAN+rVV10": -0.79, "rev-vdW-DF2": -0.71, "optB88-vdW": -1.06, "HSE06-D3(BJ)": -0.79, "ωB97M-V": -0.93, "spread": "0.35 eV (44%)"}, "vibrations": "estimated", "desorption": {"log10_prefactor_per_second_at_250_C": 18.2, "log10_rate_constant_per_second": {"r²SCAN+rVV10": [10.2, 11.7, 12.8], "rev-vdW-DF2": [11.1, 12.5, "at once"], "optB88-vdW": [6.9, 9.1, 10.6], "HSE06-D3(BJ)": [10.2, 11.7, 12.8], "ωB97M-V": [8.4, 10.3, 11.6], "spread": [4.2, 3.4, null]}}}, "other_reactions": [{"equation": "O–H* + Ru(EtCp)₂ → O–Ru(EtCp)* + EtCpH", "doubts": ["Some of these results are doubtful; see the notes after them."], "r²SCAN+rVV10": {"reaction_energy_with_the_by_product_in_the_gas_eV": 2.02}, "notes_on_the_results": {"doubts": ["Other bonds changed too, or an inhibitor was pushed up, and the energies include that."]}}]}}, "precursor_on_a_layer_with_one_molecule_missing": {"Ru(0001)": {"cell": "1.57 nm², with 244 atoms in the slab and its layer, 2×2 k-points and a cutoff of 540 eV", "not_searched": ["The clean face's reaction Ru(EtCp)₂ → Ru(EtCp)* + EtCp* wasn't searched here."], "whole_molecule": {"shortest_distances_Å": {"its H to an inhibitor's H": 2.12}, "height_of_its_Ru_above_the_undisturbed_layer's_highest_heavy_atom_Å": 2.4, "bader_charge_of_the_bound_molecule_e": 0.01, "binding_energy_eV": {"r²SCAN+rVV10": -0.71, "rev-vdW-DF2": -0.67, "optB88-vdW": -0.95, "spread": "0.28 eV (39%)"}, "vibrations": "estimated", "desorption": {"log10_prefactor_per_second_at_250_C": 18.2, "log10_rate_constant_per_second": {"r²SCAN+rVV10": [11.1, 12.5, "at once"], "rev-vdW-DF2": [11.5, 12.8, "at once"], "optB88-vdW": [8.2, 10.2, 11.4], "spread": [3.3, 2.6, null]}}}, "fastest_reaction_by_r²SCAN+rVV10_at_250_C": {"equation": "Ru(EtCp)₂ → C₁₄H₁₇Ru* + H*, by C–H scission", "doubts": ["Some of these results are doubtful; see the notes after them."], "sort": "scission of one of its C–H bonds", "lengths_at_its_top_Å": {"C–H, parting": 1.73}, "reaction_energy_eV": {"r²SCAN+rVV10": 1.35, "rev-vdW-DF2": 1.61, "optB88-vdW": 1.23, "spread": "0.38 eV (28%)"}, "vibrations": "estimated", "log10_prefactor_per_second_at_250_C": 11.3, "notes_on_the_results": {"doubts": ["By r²SCAN+rVV10 at 250 °C its H could return within a second, so its rate holds only if that H is carried off.", "The search met a form of the layer that lies 0.59 eV below the one that it was given, and its energies count from that."]}}, "notes_on_the_results": {"doubts": ["The search met a form of the layer that lies 0.59 eV below the one that it was given, and its energies count from that."]}}}, "comparison": {"about": "These are calculated steps on ideal slabs, and no forecast of whether or where a film grows, even where the methods agree. A rule that we built on such steps called 22 of 50 published cases of selective deposition rightly (44%), where always saying “no selectivity” gets 25. What follows comes from the same states as the rates above. The precursor's uptake is how often an empty site gains it for at least a second. Where the bound molecule stays that long, every collision is assumed to count, less any that a calculated saddle before that state turns back. Otherwise it's the collisions times the chance of its likeliest reaction that leaves its central atom there. It has a range where a product can fall back or carry that atom off, or where the whole molecule, if it ignored its neighbours, would fill most sites but leaves within a second, as the further step that uses that state up takes a second or no time. Where r²SCAN+rVV10 has a by-product leave within that second, its calculated exit is the further step, and gives no range. By our own criterion the inhibitor stays where a lone molecule takes the layer's form within 100 s at 100 Pa, and then can't return to the gas within a second. A form that loses an H to a metal, or an acidic one to a bare metallic nitride's N or a metal's adsorbed O (whose hop to the metal is assumed), stays instead unless it's over 0.2 eV uphill in free energy, with that H adsorbed or gone as H₂ at 0.1 Pa, and always where we lack the H's energy. The layer is then taken to be complete, unless heat removes one of its molecules, or takes one over the top of a scission on a metal (other than a β hydrogen's), within a second, which may only thin it, and the precursor then has no rate. Nor has it where a form that wouldn't last crosses such a top, or loses one of two fragments other than H, sooner than it returns to the gas. Otherwise, where no form stays the surface is taken to be clean, though a few molecules may still break there, and where only another form does, whose layer wasn't calculated, the precursor has no rate. A layer is full by our own cut-off on what a further molecule gains, and a missing molecule's site is as it was before the inhibitor came. Further bonds, cross-links and reactions of a molecule's leftover ligands are left out, and only a few sorts of loss were searched. A form that has given off a by-product is assumed not to return, though on a hydroxylated oxide it might, by taking a neighbouring OH's proton.", "the_inhibitor's_fate": {"Ru(0001)": {"note": "These leave out a possible way of decomposing, which wasn't searched.", "rev-vdW-DF2": ["stays", "stays", "thins or decomposes"], "optB88-vdW": ["stays", "stays", "thins or decomposes"]}, "HfO₂": {"r²SCAN+rVV10": ["stays", "stays", "stays"], "rev-vdW-DF2": ["stays", "stays", "stays"], "optB88-vdW": ["stays", "stays", "stays"], "HSE06-D3(BJ)": ["stays", "stays", "stays"], "ωB97M-V": ["stays", "stays", "stays"]}}, "log10_of_the_precursor's_uptake_on_Ru(0001)_over_that_on_HfO₂": {"without the inhibitor": {"r²SCAN+rVV10": ["0.0 to 15.3", 13.0, 11.7], "rev-vdW-DF2": [16.9, 14.3, 12.9], "optB88-vdW": ["0.0 to 13.0", "0.0 to 10.7", 9.6], "spread": [16.9, 14.3, 3.3]}}, "at_250_C": {"the inhibitor": "By r²SCAN+rVV10, on Ru(0001) the inhibitor stays, and on HfO₂ it stays. On Ru(0001) the layer may decompose far sooner than calculated, by a scission that wasn't searched. On Ru(0001) no rate is given for the layer's loss by H₂. On HfO₂ one more molecule would still lower the free energy, by up to 0.8 eV, so a real layer may be denser, and may block better. The film's own surface is like Ru(0001), so in this model further doses of the inhibitor would fare on the film as they do there.", "without the inhibitor": "By r²SCAN+rVV10, on Ru(0001) the precursor binds by 3.2 eV and stays, and is assumed to be taken up at every collision, which is an upper limit, as any barrier on its way in is left out. On Ru(0001) its bound state already has a bond far longer than in the gas, and so is partly reacted. On HfO₂ the precursor is taken up by reacting (O–H* + Ru(EtCp)₂ → O–Ru(EtCp)* + EtCpH), at about 10^-9 s⁻¹. Its calculated uptake is at least tenfold faster on Ru(0001) by r²SCAN+rVV10 and rev-vdW-DF2, but left undecided between the two by optB88-vdW."}}, "run_times": {"about": "Measured hours of all the calculations that this pair draws on, most of which other records share. A card is a GPU.", "programs": ["dft", "dft", "PET-MAD-S 1.6.0", "dft-python", "simple-dftd3 1.7"], "r²SCAN+rVV10": {"core_hours": 2973.6, "card_hours": 0.26}, "rev-vdW-DF2": {"core_hours": 325.98}, "optB88-vdW": {"core_hours": 316.07}, "HSE06-D3(BJ)": {"core_hours": 0.33, "card_hours": 0.37}, "ωB97M-V": {"core_hours": 1.02, "card_hours": 0.99}, "searches, and other runs": {"core_hours": 1396.77, "card_hours": 0.35}}}